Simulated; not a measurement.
{"formula": "Rb2CaTa2O7", "space_group": "I4/mmm", "property": "Bader charges", "method": {"name": "r²SCAN, with Bader's analysis of the density", "program": "our DFT code", "known_error": "In our tests on over 100 crystals, our DFT code's and VASP's mean charges of an element differed by 0.01 e in the median, and by about 0.3 e at most, in perchlorates, where our DFT code's match a calculation with all the electrons."}, "notes": ["Sites are numbered by element in the order of the structure's list, and are given only where an element's atoms differ by 0.05 e or more.", "A Bader charge is not an oxidation state: in a salt it's usually smaller, and in an alloy it also counts how the atoms share the space.", "Our own script averages the atoms' charges, and gives any maximum of the density on a bond between two like atoms of a non-metal or metalloid to those atoms.", "The values leave out spin–orbit coupling.", "The remaining notes are on the crystal's structure and ground state.", "The gap in r²SCAN is typically 20 to 30% too narrow, by our tests."], "structure": {"cell": {"a": 3.978, "c": 22.475}, "sites": [["Rb", "4e", 0, 0, 0.193], ["Ca", "2a", 0, 0, 0], ["Ta", "4e", 0, 0, 0.4088], ["O", "2b", 0, 0, 0.5], ["O", "4e", 0, 0, 0.326], ["O", "8g", 0, 0.5, 0.0817]], "relaxed_in": "r²SCAN", "starting_structure": "a calculated one, made by putting other elements into a structure from the Materials Project or the Crystallography Open Database and relaxing it with the learned potential PET-OMat"}, "values": {"mean_charges_e": {"Rb": 0.85, "Ca": 1.66, "Ta": 3.01, "O": -1.34}, "charges_of_unlike_sites_e": {"O1": -1.4, "O2": -1.29, "O3": -1.35}, "mean_basin_volumes_Å3": {"Rb": 24.2, "Ca": 12.4, "Ta": 8.9, "O": 14.2}}, "ground_state": {"method": "r²SCAN", "program": "our DFT code", "energy_above_hull_meV_per_atom": 0, "magnetic_order": "none"}, "run_times": {"this_property": ["Our DFT code, r²SCAN single point with Bader charges (12 atoms, 200 k-points): 23 s on 4 vCPUs (Intel Xeon)."]}}